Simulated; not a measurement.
{"formula": "SrRu2O6", "space_group": "P-31m", "property": "barrier to an ion's migration", "of": {"ion": "Sr", "charge": 2, "mechanism": "interstitial", "path": "the easiest that leads in all three directions"}, "method": {"name": "r²SCAN in a supercell, on paths from nudged elastic bands in the learned potential PET-OMat", "program": "The DFT code, with UPET 0.3.1 and ASE 3.30 for the paths", "known_error": "For insulators' own interstitials we have compared only four barriers with measurements, and plain r²SCAN was 0.2 to 0.4 eV too low for F in three fluorites, and 0.06 for Ag in AgBr; the highest of those barriers is about 1.0 eV; none of those tests was on a magnet."}, "notes": ["The barrier is the least energy, above the lowest form of one isolated interstitial, at which the hops that were found join into one network in three directions. The energy to make the interstitial, its binding to other defects, and zero-point motion are left out.", "The supercell has 54 atoms and repeats every 9.0 Å, with the crystal's lattice held. The interstitial is made by adding Sr²⁺, against a uniform background charge, so no polaron goes with it.", "Fixed settings of the search for hops, unless a run says otherwise: BFGS relaxes the defect's forms to 0.015 eV/Å or for 150 steps, whichever comes first. A band starts with 5 to 9 images between its ends, and has springs of 1 eV/Å² and the improved tangent. FIRE moves it to 0.3 eV/Å or for 25 steps, and then, with its top image climbing and looser limits for the others, to 0.04 eV/Å or for 80 steps. A band that passes a resting place is split there. A top image that hasn't settled is then moved on its own, by BFGS. A hop is given up if its ends relax to other places, if over 0.12 eV/Å is left on its top image, or if an atom jumps over 2.2 Å between images. In a larger cell BFGS relaxes each form and saddle to 0.01 eV/Å or for 110 steps, with a saddle kept from moving along its band. Any band still running 120 minutes into the search is stopped, and so is any relaxation at 180 minutes.", "Fixed settings of DFT's correction of a hop: it takes up to 10 quasi-Newton steps, which start from the potential's force constants and move no atom over 0.2 Å. They end once the next is predicted to change the energy by under 0.02 eV, or 0.06 after the last that is allowed, and that change is added. A saddle whose first forces reach 0.15 eV/Å (rms) is also tested by a step off it, if any step is left.", "The remaining notes are on the crystal's structure and ground state.", "r²SCAN can choose the wrong magnetic order, or give one to a crystal that really has none."], "caution": "Some of these results are doubtful; see the notes after them.", "structure": {"cell": {"a": 5.216, "c": 5.255}, "sites": [["Sr", "1a", 0, 0, 0], ["Ru", "2d", "1/3", "2/3", 0.5], ["O", "6k", 0.379, 0, 0.2999]], "relaxed_in": "r²SCAN", "starting_structure": "a calculated one from the Materials Project"}, "values": {"barrier_in_all_three_directions_eV": 3.14, "hops_calculated_in_DFT": [{"between": "two like interstitial sites", "length_Å": 5.25, "direction": "along c", "saddle_above_the_lowest_form_eV": 3.14}, {"between": "two like interstitial sites", "atoms_move_by_Å": [5.92, 3.15], "saddle_above_the_lowest_form_eV": 3.15}, {"between": "two like interstitial sites", "length_Å": 5.93, "saddle_above_the_lowest_form_eV": 3.15}, {"between": "two like interstitial sites", "atoms_move_by_Å": [5.92, 3.15], "saddle_above_the_lowest_form_eV": 3.27}], "neighbours_of_the_moving_ion": {"at_the_limiting_saddle": "3 O at 2.22 to 2.48 Å, 3 more O at 2.61 to 2.73 Å and 4 Ru at 2.99 to 3.45 Å", "nearest_other_atom_there": "Sr at 2.77 Å", "nearest_O_there_had_they_not_moved": "1.75 to 2.82 Å"}, "by_the_learned_potential_alone": {"barrier_in_all_three_directions_without_size_correction_eV": null, "energies_along_the_limiting_hop_without_size_correction_eV": [0.13, 1.0, 1.25, 2.4, 2.11, 1.88, 2.11, 2.39, 1.24, 0.92, 0.13], "limiting_hop_bows_by_Å": 3.0}}, "ground_state": {"method": "r²SCAN", "program": "dft", "energy_above_hull_meV_per_atom": 0, "magnetic_order": "antiferromagnetic"}, "notes_on_the_results": {"notes": ["The potential's own values and the hops' lengths come from structures that the learned potential PET-OMat relaxed and DFT didn't. The potential was trained on PBE, and has no notion of charge.", "As the potential relaxes it in this supercell, without DFT, the interstitial is at (0.30, 0.60, 0.00), with 6 O at 2.34 to 2.46 Å and 2 Ru at 2.95 Å.", "The path also needs 1 other kind of hop, with a lower saddle, which this calculation left to the potential. As the potential relaxes it, the path of the 3.14 eV hop bows 3.0 Å, so there may be other ways between its ends, which weren't followed. As the potential relaxes it, the interstitial has equivalent places 0.5 Å apart, which the search counts as one. No saddle was sought for the step between them, so if the path needs that step, the barrier may be higher.", "The barrier isn't corrected for the strain between the defect and its periodic copies, which is often worth 0.1 eV. The potential's correction, from a cell of 324 atoms (15.7 Å), wasn't applied, since not every form and saddle could be followed into that cell. By a sum over point charges, the charge's interaction with its copies makes the barrier too high by about 0.4 eV divided by the static permittivity, which wasn't calculated.", "In the potential, and before any correction for the cell's size, the limiting hop has a resting place on the way, 0.52 eV below the saddle.", "The supercell's net moment is 0.0 μB with the interstitial at rest, and 0.0 at the saddle. Each was started from one pattern of spins, and other states of the spins or orbitals, which weren't searched, could shift the barrier.", "On the potential's interstitial and saddle, r²SCAN found forces of 0.51 eV/Å (rms). Relaxing them in r²SCAN moved atoms by up to 0.38 Å. That took 5 steps for the interstitial and 5 steps for the saddle.", "The easiest path, which crosses the crystal in the ab plane, takes 0.90 eV, by a calculation that rests partly on structures which only the potential relaxed. As the potential relaxes it, the path of the 0.90 eV hop bows 2.1 Å, so there may be other ways between its ends, which weren't followed.", "The potential's own barrier has no value, since the top of a hop that may decide the barrier changes from 2.47 to 0.63 eV between supercells of 54 and 324 atoms. Taken as they stand, its energies give 2.40 eV in this supercell. To the potential this lattice is squeezed, with a mean pressure of 3.5 GPa, which can shift its own values. PET-OMat takes no spins as input, and learned mostly from parallel ones.", "In the supercell the potential has 0.59 eV for the saddle that limits its own easiest path, and on the same structures, with no atom moved, a second potential, MACE-MPA-0, has 0.56 eV.", "The search follows a limited number of forms and hops, and can miss a lower path. Of 8 candidate hops, all were followed to a saddle.", "The remaining notes are on the crystal's structure and ground state.", "Without a U, the gap in r²SCAN of a compound with moments on an open d shell can be several times too narrow.", "The ground state leaves out spin–orbit coupling, which is strong on Ru, and can change or remove the moments, and with them the order and any gap."]}, "run_times": {"this_property": ["The learned potential PET-OMat, relaxations and nudged elastic bands for an interstitial's hops (55 atoms, at least 8 paths, minima and saddles relaxed again with 325 atoms): 33 min on 16 vCPUs (AMD EPYC).", "The learned potential PET-OMat, finite-difference Hessian to precondition DFT's steps, 5 runs (55 atoms): 23 to 44 s each on 4 vCPUs (AMD EPYC), summing to 2.5 min.", "r²SCAN single point, 39 runs (55 atoms, 1 k-point, spin-polarised, charged cell): 15 to 32 s each on 4 vCPUs (AMD EPYC), summing to 15 min.", "Together these used 9.9 vCPU-hours."]}}